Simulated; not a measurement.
{"formula": "LaAgSb2", "space_group": "P4/nmm", "property": "relaxed structure and ground state", "method": {"name": "r²SCAN+D3", "program": "dft", "in_general": "The crystal is relaxed with density functional theory in a plane-wave PAW code, using r²SCAN+D3, with spin. That is r²SCAN, a meta-GGA functional, with the D3(BJ) correction for dispersion forces. DFT starts from a learned potential's guess (PET-MAD or PET-OMat) where that lies near the starting structure, and from the starting structure too where the guess goes far. A few collinear magnetic orders are tried wherever a moment survives, and the relaxation keeps the starting symmetry unless such an order lowers it. All this is at 0 K, for perfectly ordered crystals, without zero-point energy, spin–orbit coupling or a Hubbard U. D3 adds an attraction between pairs of atoms, whose strength goes by their elements and their numbers of neighbours. It is used with Becke–Johnson damping and without its three-body term. D4 has one, but its pair terms differ too, since they depend on charges and have other fitted numbers. In the binding between layers, chains or molecules, that difference outweighed the triples in about half of 38 crystals that we compared. For some elements the pairs' strength can change abruptly with the number of neighbours, which put steps of up to 75 meV per atom in the energies of their measured crystals as we scaled the cells. Such steps turned up with Cr, Mn, Fe, Co, Ni, Ge, Mo, Tc, Ru, Pd, In, Sn, W, Re, Tl and Pb, though seldom with some of them."}, "structure": {"origin_choice": 2, "cell": {"a": 4.379, "c": 10.965}, "sites": [["La", "2c", 0.25, 0.25, 0.2615], ["Ag", "2a", 0.75, 0.25, 0], ["Sb", "2b", 0.75, 0.25, 0.5], ["Sb", "2c", 0.25, 0.25, 0.8316]], "relaxed_in": "r²SCAN+D3", "starting_structure": "a calculated one from the Materials Project", "before_relaxation": {"space_group": "P4/nmm", "origin_choice": 2, "cell": {"a": 4.403, "c": 11.067}, "sites": [["La", "2c", 0.25, 0.25, 0.263], ["Ag", "2a", 0.75, 0.25, 0], ["Sb", "2b", 0.75, 0.25, 0.5], ["Sb", "2c", 0.25, 0.25, 0.8333]]}}, "values": {"volume_Å3_per_atom": 26.29, "density_g_per_cm3": 7.74, "formation_energy_eV_per_atom": -0.864, "band_gap_eV": 0.0, "magnetic_order": "none"}, "notes_on_the_results": {"notes": ["Relaxed LaAgSb₂: space group P4/nmm, 8 atoms in the primitive cell, 26.29 Å³ per atom, 7.74 g/cm³", "Neighbours: La has 8 Sb (4 at 3.26 and 4 at 3.41 Å) and 4 Ag at 3.61 Å [distorted cuboctahedron]. Ag has 4 Sb at 2.86 Å, 4 Ag at 3.10 Å and 4 La at 3.61 Å. Sb1 has 4 Sb at 3.10 Å and 4 La at 3.41 Å. Sb2 has 4 Ag at 2.86 Å and 4 La at 3.26 Å.", "Formation energy: −0.864 eV per atom, from double hcp La (space group P6_3/mmc), fcc Ag (space group Fm-3m) and rhombohedral Sb (space group R-3m).", "Magnetism: no moments. No lower state came from starting with parallel spins.", "Band gap (r²SCAN+D3): none, so it is a metal. Its electrons could fill whole bands, but these overlap the next by at least 0.82 eV. The density of states at the Fermi level, averaged over about 0.1 eV, is 0.17 per eV per atom."]}, "run_times": {"this_calculation": ["r²SCAN+D3 single point, 5 runs (8 atoms): from 6 s (144 k-points, light settings) to 10 s (144 k-points, spin-polarised, light settings) on 4 vCPUs (AMD EPYC), summing to 44 s.", "r²SCAN+D3 relaxation (8 atoms, 196 k-points, 6 steps): 14 s on 4 vCPUs (AMD EPYC).", "r²SCAN+D3 relaxation (8 atoms, 384 k-points, 4 steps): 8 s on 16 vCPUs (AMD EPYC).", "r²SCAN+D3 single point with band energies (8 atoms, 256 k-points, bands at 121 k-points): 8 s on 16 vCPUs (AMD EPYC).", "s-dftd3, D3 dispersion energies at several volumes (8 atoms): 1 s on 4 vCPUs (AMD EPYC).", "Together these used 8.2 vCPU-minutes."]}}